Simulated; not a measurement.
{"formula": "Te", "space_group": "C2/m", "property": "surface energy and work function", "of": {"face": "(0 0 1)", "termination": "half a plane of Te, with Te at 2.02 Å and Te at 3.95 Å beneath it as cut"}, "method": {"name": "r²SCAN+rVV10 on a slab", "program": "dft", "known_error": "In our r²SCAN tests, work functions were 0.2 eV too low on average and up to 0.7 (37 faces of 16 crystals), and five elements' mean surface energies within 21% of measurement; compounds' are untested."}, "notes": ["The surface stress is rough: in our test on one face of a metal, it went from 0.8 to 1.9 N/m with the mesh and the thickness.", "The cut leaves half of one plane on each side, and a face that ends in a whole plane can have very different values.", "The cut breaks 18.6 Te–Te (3.08 to 3.27 Å) bonds per nm², for the two new faces together.", "The slab is bare and stoichiometric. A learned potential (PET-OMat) chose its cut and starting positions, from which r²SCAN+rVV10 relaxed it, with its middle held. A reconstruction may have been missed, and no other thickness was tried.", "The values leave out spin–orbit coupling."], "caution": "Some of these results are doubtful; see the notes after them.", "structure": {"cell": {"a": 7.538, "b": 4.272, "c": 5.968, "beta": 90.81}, "sites": [["Te", "2a", 0, 0, 0], ["Te", "4i", 0.3119, 0, 0.3381]], "relaxed_in": "r²SCAN+rVV10", "starting_structure": "a calculated one from the Materials Project", "slab": {"atoms": 18, "thickness_A": 17.9, "surface_cell": {"a": 4.27, "b": 7.54, "gamma": 90.0}}}, "values": {"surface_energy_J_per_m2": null, "work_function_eV": 4.69, "tensile_surface_stress_averaged_over_directions_N_per_m": 0.1, "outer_atoms_move_out_from_slab_middle_A": {"Te": -0.37}}, "measured": ["Measured on Te (P3121): work function 4.73 eV (approximate, photoelectric threshold).", "Measured on Te (P3121): work function 4.8 eV (approximate value).", "Measured on Te (amorphous): work function 4.95 eV."], "ground_state": {"method": "r²SCAN+rVV10", "program": "dft", "energy_above_hull_meV_per_atom": 58, "magnetic_order": "none"}, "notes_on_the_results": {"notes": ["Relaxed in a learned potential, the crystal would itself distort in this face's cell. That may have lowered the surface energy by up to 0.09 J/m², so it isn't given as a value. The slab's free planes may have distorted too, so its other values are less sure.", "The atoms of so soft a crystal can stay where the learned potential left them, with forces under the limit, so the outer atoms' moves are unsure.", "The remaining notes are on the crystal's structure and ground state.", "The crystal lies 58 meV per atom above another structure of this formula, a measured one (COD 9008580) in space group P3_221, whose strongest bonds, judged by their lengths, form chains.", "Spin–orbit coupling takes the ground state's density of states at the Fermi level from 0.16 to 0.20 per eV per atom."]}, "run_times": {"this_property": ["The learned potential PET-OMat, first guess at the structure, which DFT may not use (3 atoms): 9 s on 4 vCPUs (AMD EPYC).", "The learned potential PET-OMat, screening and relaxations of candidate slabs, 3 runs (at most 112 atoms): from 27 s (1 face) to 95 s (13 faces) on 16 vCPUs (AMD EPYC), summing to 2.5 min.", "r²SCAN+rVV10 relaxation in a fixed cell, 5 runs (cell with vacuum): from 24 s to 45 s (both of those: 12 atoms, 63 k-points, 6 steps) on 16 vCPUs (AMD EPYC), summing to 2.7 min.", "r²SCAN+rVV10 single point, 9 runs: from 12 s (6 atoms, 1,144 k-points) to 41 s (24 atoms, 64 k-points, cell with vacuum) on 16 vCPUs (AMD EPYC), summing to 3.5 min.", "r²SCAN+rVV10 single point with band energies, 2 runs (12 atoms, 130 k-points, cell with vacuum): 28 s (bands at 33 k-points) and 53 s (bands at 46 k-points) on 16 vCPUs (AMD EPYC).", "Together these used 2.7 vCPU-hours.", "These runs were for 5 cuts of its faces together."]}}